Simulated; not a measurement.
{"formula": "Sb2Se3", "space_group": "Pnma", "property": "relaxed structure and ground state", "method": {"name": "LAK", "program": "VASP 6.6.1", "in_general": "The crystal is relaxed with density functional theory in VASP, a plane-wave PAW code, using LAK, a meta-GGA functional, with spin. DFT starts from a learned potential's guess (PET-MAD or PET-OMat) where that lies near the starting structure, and from the starting structure too where the guess goes far. A few collinear magnetic orders are tried wherever a moment survives, and the relaxation keeps the starting symmetry unless such an order lowers it. All this is at 0 K, for perfectly ordered crystals, without zero-point energy, spin–orbit coupling, a Hubbard U or long-range dispersion forces. VASP gives the energies, forces and stresses, and our own optimiser moves the atoms and the cell, with the stress corrected for the finite cutoff."}, "values": {"volume_Å3_per_atom": 31.97, "density_g_per_cm3": 4.99, "formation_energy_eV_per_atom": -0.233, "band_gap_eV": 1.31, "least_direct_gap_eV": 1.35, "magnetic_order": "none"}, "structure": {"cell": {"a": 12.572, "b": 4.059, "c": 12.531}, "sites": [["Sb", "4c", 0.0449, 0.25, 0.1742], ["Sb", "4c", 0.3637, 0.25, 0.9628], ["Se", "4c", 0.0555, 0.25, 0.6173], ["Se", "4c", 0.2031, 0.25, 0.3134], ["Se", "4c", 0.3707, 0.25, 0.5622]], "relaxed_in": "LAK", "starting_structure": "a measured one from the Crystallography Open Database", "before_relaxation": {"space_group": "Pnma", "cell": {"a": 11.68, "b": 3.98, "c": 11.58}, "sites": [["Sb", "4c", 0.0305, 0.25, 0.172], ["Sb", "4c", 0.3522, 0.25, 0.9603], ["Se", "4c", 0.0534, 0.25, 0.6268], ["Se", "4c", 0.2132, 0.25, 0.3065], ["Se", "4c", 0.3698, 0.25, 0.5566]]}}, "measured": ["Measured at an unlisted temperature: a = 11.680 Å, b = 3.980 Å and c = 11.580 Å (Zeitschrift für anorganische und allgemeine Chemie 263, 280, 1953; COD 1537807). The relaxed volume is 18.8% larger. In the measured cell, the relaxed fractional coordinates put every atom within 0.17 Å of its measured place."], "notes_on_the_results": {"notes": ["Relaxed Sb₂Se₃: space group Pnma, 20 atoms in the primitive cell, 31.97 Å³ per atom, 4.99 g/cm³", "Neighbours: Sb1 has 3 Se (1 at 2.65 and 2 at 2.69 Å) [SbSe₃ trigonal pyramid]. Sb2 has 5 Se (1 at 2.61, 2 at 2.89 and 2 at 2.98 Å) [SbSe₅ square pyramid]. Se1 has 3 Sb (1 at 2.61 and 2 at 2.98 Å). Se2 has 3 Sb (1 at 2.65 and 2 at 2.89 Å). Se3 has 2 Sb at 2.69 Å (98° apart).", "The strongest bonds, judged by their lengths, form chains, and the shortest contact between those is Sb–Se at 3.68 Å.", "Formation energy: −0.233 eV per atom, from rhombohedral Sb (space group R-3m) and trigonal Se (space group P3_121).", "Magnetism: no moments survive from a start with parallel spins.", "Band gap (LAK): 1.31 eV, indirect, from a point near k = (0.27, 0.11, 0.05) to a point near k = (0, 0, 0.44). At their nearest, the two edges' k-points lie 0.29 Å⁻¹ apart. The least direct gap is 1.35 eV, at the zone-boundary point k = (0, 0, 0.5). Here k is in the reciprocal axes of the conventional cell."]}, "run_times": {"this_calculation": ["VASP, LAK single point (20 atoms, 12 k-points, spin-polarised, light settings): 16 min on 4 vCPUs (AMD EPYC).", "The learned potential PET-OMat, finite-difference Hessian to precondition DFT's relaxation, 3 runs (20 atoms): 10 to 12 s each on 4 vCPUs (AMD EPYC), summing to 32 s.", "VASP, LAK relaxation, 3 runs (20 atoms): from 10 min (8 k-points, 7 steps) to 46 min (32 k-points, 6 steps) on 16 vCPUs, summing to 85 min.", "VASP, LAK single point with band energies (20 atoms, 20 k-points, bands at 102 k-points): 22 min on 16 vCPUs (Intel Xeon).", "Together these used 30 vCPU-hours."]}}